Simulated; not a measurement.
{"formula": "C17H15NO5", "space_group": "P-1", "property": "effective masses", "method": {"name": "r²SCAN+rVV10 without spin–orbit coupling or phonons, as the bare bands' conductivity masses, averaged over each edge's carriers at 300 K", "program": "The DFT code and BoltzTraP2 26.3.1"}, "notes": ["A carrier's mass is the harmonic mean over directions.", "The distance to the next band is the least at one k-point, among the states within 0.1 eV of the edge.", "A density-of-states mass gives the effective density of states at 300 K, and can lie under the conductivity mass where a band isn't parabolic.", "Values are capped at 50 mₑ. A heavier mass is only rough, and the interpolation's noise can make it far too light.", "Coordinates of k are in the reciprocal axes of the conventional cell.", "The remaining notes are on the crystal's structure and ground state.", "In a crystal of molecules, the gap in r²SCAN+rVV10 was typically 35 to 45% narrower than by G₀W₀ in our tests."], "structure": {"cell": {"a": 6.784, "b": 10.418, "c": 10.773, "alpha": 68.12, "beta": 78.65, "gamma": 79.24}, "sites": [["C", "2i", 0.0348, 0.3353, 0.009], ["C", "2i", 0.0759, 0.1835, 0.0068], ["C", "2i", 0.1898, 0.3373, 0.2188], ["C", "2i", 0.1888, 0.3847, 0.8773], ["C", "2i", 0.2131, 0.3007, 0.0966], ["C", "2i", 0.2351, 0.5035, 0.3079], ["C", "2i", 0.2303, 0.2327, 0.8749], ["C", "2i", 0.2425, 0.9676, 0.503], ["C", "2i", 0.2403, 0.1946, 0.754], ["C", "2i", 0.2452, 0.0463, 0.5812], ["C", "2i", 0.2513, 0.1486, 0.0937], ["C", "2i", 0.2891, 0.8236, 0.5552], ["C", "2i", 0.2952, 0.9797, 0.712], ["C", "2i", 0.3408, 0.7562, 0.6851], ["C", "2i", 0.3451, 0.8343, 0.7628], ["C", "2i", 0.3649, 0.3506, 0.9639], ["C", "2i", 0.4061, 0.198, 0.9617], ["H", "2i", 0.0395, 0.8831, 0.9773], ["H", "2i", 0.113, 0.6095, 0.9695], ["H", "2i", 0.0761, 0.5084, 0.3524], ["H", "2i", 0.0927, 0.2204, 0.7177], ["H", "2i", 0.1641, 0.4782, 0.7894], ["H", "2i", 0.2003, 0.0184, 0.4028], ["H", "2i", 0.2064, 0.1578, 0.5393], ["H", "2i", 0.2761, 0.0545, 0.1807], ["H", "2i", 0.2848, 0.6062, 0.2683], ["H", "2i", 0.3268, 0.4329, 0.3845], ["H", "2i", 0.3539, 0.2469, 0.6718], ["H", "2i", 0.3735, 0.6439, 0.7242], ["H", "2i", 0.3809, 0.7853, 0.8651], ["H", "2i", 0.4791, 0.4181, 0.9474], ["H", "2i", 0.4456, 0.8581, 0.0579], ["O", "2i", 0.1081, 0.2703, 0.3291], ["O", "2i", 0.2292, 0.803, 0.361], ["O", "2i", 0.263, 0.4569, 0.1944], ["O", "2i", 0.2979, 0.0459, 0.797], ["O", "2i", 0.3049, 0.6136, 0.527], ["N", "2i", 0.2733, 0.7417, 0.4766]], "relaxed_in": "r²SCAN+rVV10", "starting_structure": "a measured one from the Crystallography Open Database"}, "values": {"electron_mass_mₑ": 19, "electron_masses_by_direction_mₑ": {"at 11° from b": 9.4, "at 14° from the normal to the bc plane": 19, "normal to the ab plane": "over 50"}, "electron_density_of_states_mass_mₑ": 10, "effective_density_of_conduction_states_at_300_K_per_cm3": 8e+20, "conduction_bottom_at": "zone-boundary point k = (0.5, 0.5, 0.5)", "distance_to_the_next_conduction_band_eV": 0.03, "hole_mass_mₑ": 20, "hole_masses_by_direction_mₑ": {"at 5° from a": 8.3, "at 12° from c": 48, "at 10° from the normal to the ac plane": "over 50"}, "hole_density_of_states_mass_mₑ": 9.9, "effective_density_of_valence_states_at_300_K_per_cm3": 7.8e+20, "valence_top_at": "zone-boundary point k = (0.5, 0.5, 0)", "distance_to_the_next_valence_band_eV": 0.16}, "ground_state": {"method": "r²SCAN+rVV10", "program": "dft", "energy_above_hull_meV_per_atom": 440, "magnetic_order": "none"}, "notes_on_the_results": {"notes": ["The conduction band comes within 0.02 eV of its bottom at the zone-boundary point k = (0.5, 0.5, 0) too.", "Electrons, whose edge lies at the zone-boundary point k = (0.5, 0.5, 0.5): 9.45 mₑ at 11° from b, 19.2 at 14° from the normal to the bc plane and 590 normal to the ab plane, with a harmonic mean of 18.8. Their band comes within 0.02 eV of that edge at the zone-boundary point k = (0.5, 0.5, 0), where the gap counts as direct. Their density-of-states mass, with all bands and valleys, is 10.1 mₑ. At the edge's own wavevector, the next band lies 0.13 eV higher. Among the states within 0.1 eV of the edge, that vertical distance falls to about 0.03 eV.", "Holes, whose edge lies at the zone-boundary point k = (0.5, 0.5, 0): 8.32 mₑ at 5° from a, 48.0 at 12° from c and 160 at 10° from the normal to the ac plane, with a harmonic mean of 20.4. Their density-of-states mass, with all bands and valleys, is 9.88 mₑ. At the edge's own wavevector, the next band lies 0.35 eV lower. Among the states within 0.1 eV of the edge, that vertical distance falls to about 0.16 eV."], "on_the_method": {"known_error": "We have no test on crystals of molecules or on bands as narrow as its electrons' and holes', whose masses depend strongly on the functional, and whose real carriers often hop as small polarons."}}, "run_times": {"this_property": ["r²SCAN+rVV10 single point with band energies, 4 runs (76 atoms, 18 k-points): from 28 s (bands at 37 k-points) to 4.0 min (bands at 320 k-points) on 16 vCPUs (Intel Xeon), summing to 8.9 min.", "BoltzTraP2, band interpolation and Boltzmann transport (76 atoms, 6 bands, 223 irreducible k-points): 2 s on 4 vCPUs (Intel Xeon).", "Together these used 2.4 vCPU-hours."]}}